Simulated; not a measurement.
{"film": "TiSi2", "face": "C49-TiSi₂(021)", "precursor": "Ti(CH3)2Cp2", "co_reactants": ["Si2H6"], "abbreviations": {"CpH": "cyclopentadiene, C5H6", "Cp": "cyclopentadienyl, C5H5"}, "about": "A calculated cycle of thermal atomic layer deposition (ALD), in growth on one face of the film itself, so it says nothing of nucleation on another material. Its values are calculated, and use a measurement only where they say so. The precursor and the process may never have been tried, and volatility wasn't calculated. * marks an adsorbed species, (g) a gas and (s) a solid. Formulas show which atoms are joined, and no multiple bonds.", "caveat": "In rev-vdW-DF2's tests of this slab with Cl, CO and an adatom, a finer k-mesh than the energies' moved an energy of adsorption by up to 0.010 eV (0.7%), a wider cell (where the site was the same) by 0.01 eV (0.8%), and more held layers by 0.04 eV (3.3%), where the percentages are of those energies' mean size. By rev-vdW-DF2's static energies this ending would take up more Si even at the film's Si-poor limit, so a lone fragment here binds to a face that would probably be partly covered. The solid TiSi2 of a cycle's reactions is the usual form, against which this one's static energy is -0.015 eV an atom in rev-vdW-DF2. The film is taken to be this form of the crystal, though it may grow in another, or be amorphous.", "series": ["Thermal ALD on C49-TiSi₂(021) with Si2H6, in which the metal's precursor changes", "Thermal ALD on C49-TiSi₂(021) from Ti(CH3)2Cp2, in which the co-reactant changes", "Thermal ALD from Ti(CH3)2Cp2 and Si2H6, in which the film or its face changes"], "conditions": "Ti(CH3)2Cp2 at 10 Pa for 2 s, then Si2H6 at 100 Pa for 10 s, each followed by 5 s in vacuum.", "method": {"slab": "The slab was cut from the crystal at rev-vdW-DF2's lattice (a = 3.537, b = 13.585, c = 3.572 Å), and is 8.6 Å thick, with its lowest 56% of atoms held and Si outermost. In rev-vdW-DF2 it had the lowest surface energy, by only 0.1%, of 34 endings of 9 low-index faces that aren't polar, each in its smallest cell, at chemical potentials midway between those of the film's equilibria with its two neighbouring solids.", "dft": "Plane-wave PAW DFT in our DFT code. Each adsorbed fragment and each step was calculated alone on a slab about 11 to 14 Å wide. Learned potentials proposed poses and paths, and rev-vdW-DF2 gave the structures and the adsorbates' harmonic vibrations. r²SCAN+rVV10, optB88-vdW and RPBE are single points on those. optB88-vdW is close kin to rev-vdW-DF2, so their agreement shows little. RPBE has no dispersion, and can leave a molecule unbound on those structures, which acts as a false barrier to its landing, so its kinetics means little for bulky precursors.", "network": "The steps were listed by rule: the loss of each ligand, the scissions of small fragments, chosen transfers of H and of ligands, and the ways to volatile products. A step outside that list may be faster. A metal complex or silane that any of our cycles doses is taken only in the pose in which it lands, even where a step makes it on the face. Some have a form that is lower by 0.2 to about 2 eV, so such a step can be far too slow. A larger ligand breaks down only by the one or two routes that a rough search with the learned potential PET-MAD found easiest, and takes H in one order. That choice matters: for one Ru precursor, adding other cycles' carbon fragments cut the growth 7 to 600 times, and the precursor's own deposition thousands of times.", "rates": "Harmonic transition-state theory, on the adsorbates' own modes less a saddle's lowest, with those under 50 cm⁻¹ raised to that, and ideal gases with their full entropy. There's no tunnelling, and equivalent paths count once. Diffusion and a molecule's landing in its adsorbed state are assumed to have no barrier. An atom joins or leaves a solid, with no barrier, as a bare adatom. On a flat face a lone one usually lies well above the solid, so the last ligand may leave more easily at a real step or island. A metal atom can also do so with one of the face's O, as at a kink, and in a further run with one halogen. Either can give etching, which may or may not be real. Where DFT's layers of a compound film's own elements, or of Al or Zn, gather into islands, atoms also pass straight between those and the solids, which can speed etching as well as growth, though a step's values are a lone adatom's. Other atoms first have to leave theirs.", "simulation": "Our own mean-field rate equations, with 15 sites a nm² and nothing fitted to measurements, ran from the clean face for up to 100 cycles. Residues can go on building up for thousands, so even a growth that isn't marked as still changing may later fall, or stop. By-products never return, one with a metal, Si or B but no C or H leaves no faster than its vapour pressure in that functional allows (where it isn't also a reactant, and the calculated solids and 100 Pa of O2 can make it up; RPBE's is often many powers of ten above the others', and can give false etching), and the face keeps its structure. In a cycle, residues stay on top and block the face, and a solid that their chemical potentials favour is only noted. The precursor was also run by itself, on the steps that all its cycles on this face share, and once more with its metal's carbides, nitrides, oxides and phosphides free to grow and one atomic layer of the film within reach. Any carbon of its own can also become graphite, with no barrier, in a third such run, and in no other. In those three its own O, and its N except on a nitride, are crowded as its other fragments are. No other solid has a surface of its own, so the model can miss the growth of an oxide that ends a real window. The cycles ended sooner only where they repeated exactly, or were very slow to integrate. Any others are marked as still changing if their deposit varied by over 5% plus 0.005 atoms a nm² in the last 30, unless they swing. A swing's mean can depend on the time steps. The metal and each calculated compound of the film's two elements can grow, with no barrier to nucleation or to mixing, though a bare metal atom reaches a compound only through its pure solid, and one atomic layer of the earlier film can react in each cycle, or in the whole of a reactant's run by itself. Many windows rest on that depth. Si or B that nothing takes up stays adsorbed, so its dose limits itself by assumption. Bare foreign adatoms that are under 1e-20 a site name no solid, unless the face also holds islands of them, or bare carbon chains.", "crowding": "A fragment's binding weakens as in DFT's layers of it, or of one with the same two or more atoms other than H, and steeply beyond the densest, which a small cell can make too sharp for a large ligand. Any other, and NH3, is raised by the layer's spreading pressure times its van der Waals footprint, and if it's volatile by at most its binding. Any attraction in DFT's layers is left out, unless single atoms gather into islands. A gas with a calculated vapour pressure counts as volatile above 1e-4 Pa, a sharp switch that can itself start or stop the growth. Only this cycle's own layers lend their curves, so another cycle on this face may crowd the same fragment differently. A molecule that may lie on top of the layer takes almost no room, so one that evaporates slowly can pile up past a layer. A metal complex's saddle is raised as its reactants are, and any other by the mean of its two sides. There are no hydrogen bonds between unlike species, so NH3 and H2O are hindered too much. In 5678 of our rev-vdW-DF2 calculations of a fragment or a saddle in a layer of another, made after this rule was chosen, the mean rise was 0.52 eV, and 0.80 eV by this rule, whose mean error was 0.50 eV (77% of the rises' mean size). 40% of those layers were of O, CO, Cl or F, and 75% on pure metals. A full layer can jam, since a step's products need their whole size in it, which can give a false lack of growth. Growth can be very sensitive to those sizes: making one residue 7% smaller cut one cycle's a hundredfold, and giving fragments that differ only in H their own sizes, in place of one, moved some onsets by over 200 K, in several functionals alike. The model also assumes that H crowds only H, that bare metal atoms crowd only each other, that a co-reactant's own O, N, halogen, Si, B, Al or Zn species crowd only each other (but for O beside a halide or oxide precursor), and that all the rest crowd each other. In DFT's layers those groups do crowd each other. The assumption stands in for a real layer's defects and for reactions on top of it, so the groups' amounts can add up to more than a real face holds. One further run has a single group. Where a layer was calculated in two cells, and its lone fragment binds more strongly in the wider one than in the narrower, that gain is left out, as is any smaller repulsion."}, "checks_against_measurements": ["This model missed our pass mark against published processes (70% of each outcome right, and temperatures within 50 K, better than guessing their median and 75% in order). So did an earlier version, whose cases guided its changes. It ran at its own doses, on flat faces, and is fitted to no case, but wasn't built blind to any. Growth counted, self-limited or not, at any temperature that the paper tried, unless one foreign solid stayed favoured. The figures are rev-vdW-DF2's. Its new cases are too few for a pass. Of 6 processes that grew the metal, it grew it in 3, but all of those are just old cases with one more dose. In 6 that grew an oxide or a nitride, it grew no metal, but nothing else either. For 7 precursors, its temperatures of decomposition were a mean 219 K from the published ones (42% of the absolute temperature; +162 K with its sign), or 120 K (23%; +40 K) if their carbon can become graphite, against 85 K for guessing their median. Many of the published ones are only upper bounds, and one is disputed. On the old cases, which are no test of the changes, it grew the metal in 19 of the 24 that did (RPBE in 4, and rev-vdW-DF2 in 2 if every adsorbate crowds every other), and wrongly in 3 of the 11 that didn't. It was off by 78 K (16%; +58 K) in 18 lowest reported temperatures of growth, against 47 K for guessing, and by 267 K (50%; +255 K) in 8 of decomposition, or 126 K (24%; +37 K) with graphite, against 86 K. Temperatures outside 50 to 650 °C count as those ends, and without graphite 9 of the 15 precursors didn't decompose below 650 °C. Most of the processes that grew the metal burn the ligands of Ru, Rh or Ir, and none confirms the model's growth from a chloride, or of a silicide or an aluminide.", "The model also missed our pass mark on published processes for Co, Cu, Ni, Pt, W and four nitrides, with no silicide or aluminide among them. They were listed beforehand, but the model was then changed after runs on closely related cycles, and a few weren't calculated. In rev-vdW-DF2 it grew the metal in 13 of 15 that did (7 if every adsorbate crowds every other, and 4 in RPBE), though two of those were only a Cu precursor's own decomposition. The count stayed at 13 until more of nitrogen's steps were added, which made it 14, but that came after these results had been seen, so the gain is no test. It grew the metal in just 2 of 12 more that had been set aside as poorer tests. It grew a conducting nitride in 2 of 10 that did, and only from 450 °C. Of 28 that gave an oxide, another nitride or nothing, it wrongly grew the conductor in 11 (4 with that crowding), and nothing in 14. With O₂ or O₃ as the only co-reactant, all 12 processes of Co, Cu, Ni and W really gave oxides, but it gave the metal in 7. It was off by a mean 122 K (23% of the absolute temperature; +89 K with its sign) in 11 lowest reported temperatures of growth, most of all on the nitrides, against 79 K for guessing their median. In 11 temperatures of decomposition, many only bounds and none on Cu or Ni, it was off by 264 K (51%; +264 K), or 135 K (26%; +84 K) with graphite, against 66 K. Those figures count as 650 °C the 2 that didn't grow below that, and the 7 that didn't decompose (1 with graphite).", "Against the tabulated enthalpies of 26 whole reactions of 12 precursors (halides, carbonyls and RuO₄), for each molecule of precursor, the mean absolute error was 1.57 eV (47% of the mean size) in rev-vdW-DF2, 1.59 (47%) in r²SCAN+rVV10, 1.94 (57%) in optB88-vdW and 1.76 (52%) in RPBE. Every one was too far uphill in every method, so the methods' spread doesn't show this error. VASP repeated three of them in all but RPBE, and was a further 0.05 to 0.36 eV uphill (2% to 13% of the error). In rev-vdW-DF2, 93 differences between them of over 0.3 eV (5.1 on average) were 15% off, and 95% had the right sign. So rev-vdW-DF2 missed our pass mark (0.5 eV and 15%). For 3 that burn two precursors' ligands, the mean absolute error was 5.53 eV (8.9% of the mean size) in rev-vdW-DF2, 4.46 (7.1%) in r²SCAN+rVV10, 5.67 (9.1%) in optB88-vdW and 4.88 (7.8%) in RPBE. So rev-vdW-DF2 missed our pass mark (the same).", "Against 15 barriers of small molecules on Ru, Rh, Ir and NiAl, derived from measurements (three are those of functionals that match molecular beams, one of them RPBE), the mean absolute error was 0.41 eV (46% of the mean size) in rev-vdW-DF2, 0.50 (55%) in r²SCAN+rVV10, 0.35 (39%) in optB88-vdW and 0.16 (18%) in RPBE. On average rev-vdW-DF2 put the 7 from the gas 0.56 eV (77%) too low, the 5 splittings on the surface 0.29 eV (31%) too low and the 3 recombinations 0.28 eV (22%) too high. In rev-vdW-DF2, 29 differences between them of over 0.2 eV (0.87 on average) were 58% off, and 86% had the right sign. So rev-vdW-DF2 missed our pass mark (0.2 eV and 25%, with differences under 50% off and 85% right in sign). RPBE met it. Trends between faces are barely tested. No measured case had a halogen, a precursor or a large ligand, or was on Mo or a silicide.", "Against 9 binding energies of H, O and small molecules on Ru, Rh and Ir, derived from measurements, the mean absolute error was 0.33 eV (29% of the mean size) in rev-vdW-DF2, 0.49 (43%) in r²SCAN+rVV10, 0.33 (29%) in optB88-vdW and 0.29 (25%) in RPBE. In rev-vdW-DF2, all of them were too strong. RPBE's error is mostly that of NH₃ and two alkanes, which it binds too weakly or not at all. In rev-vdW-DF2, 7 differences between them of over 0.2 eV (0.61 on average) were 25% off, and 100% had the right sign. So rev-vdW-DF2 missed our pass mark (0.2 eV and 25%, with differences under 50% off and 85% right in sign). Trends between faces are barely tested. No measured case had a halogen, a precursor or a large ligand, or was on Mo or a compound."], "this_network": {"fragments": 82, "steps": {"with a saddle": 109, "with no saddle on their lowest proposed path": 2, "with an estimated top": 4}, "layers": 12}, "how_steps_are_given": "Each functional's list is the reaction energy and the barrier (electronic, in eV), and log10 of the rate constant per second at 200, 300 and 400 °C. All are for the bare face, and count from reactants that lie apart, so crowding changes them. A rate is the constant times each reactant's coverage, and a landing's is for one site at its dose's pressure. The bonds and the prefactor are rev-vdW-DF2's, and the prefactor goes with the electronic barrier at 300 °C. The lists of fastest steps rank only scissions, chosen transfers and desorption, and not additions or most other reverse steps, which may be faster.", "cycle": {"simulation": "rev-vdW-DF2's at 400 °C", "outcome": "no growth of TiSi2, with solid SiC favoured", "route": "A closed route for one unit of film, which doesn't run at any useful rate. It's pieced together from the commonest steps in any of that simulation's cycles, with a preference for taking up a co-reactant and for ordinary by-products.", "net": {"reaction": "Ti(CH3)2Cp2(g) + Si2H6(g) → TiSi2(s) + 4 CH3CCH(g) + 3 H2(g)", "electronic energy, and free energy at 200, 300 and 400 °C with each gas at 1 bar, in eV": {"rev-vdW-DF2": [5.69, 1.75, 1.0, 0.26], "r²SCAN+rVV10": [6.34, 2.39, 1.64, 0.9], "optB88-vdW": [5.98, 2.03, 1.29, 0.54], "RPBE": [4.86, 0.91, 0.17, -0.57]}, "agreement": "The functionals agree on the sign at 300 °C, where they differ by up to 1.47 eV, or 143% of its mean size.", "by_other_methods": {"about": "Enthalpy at 298 K, partly from measurement. The gases and the solid's free atoms are in each method, in Gaussians, with rev-vdW-DF2's vibrations. The atoms condense by their elements' measured enthalpies of sublimation (CRC Handbook, 2000), and a compound forms from its elements in rev-vdW-DF2. It has no spin–orbit coupling, whose lowering of a heavy atom would put deposition further downhill. No rate or simulation uses it. Against the tabulated enthalpies of 12 reductions of gaseous halides and oxides by H₂, the mean absolute error was 0.46 eV (20% of the mean size) in ωB97M-V, 0.55 (23%) in ωB97M(2) and 0.35 (15%) in CCSD(T). So ωB97M-V missed our pass mark (0.5 eV and 15%). On the 26 reactions by which the slabs' methods were checked, the mean absolute error was 0.72 eV (21% of the mean size) in ωB97M-V, 0.85 (25%) in ωB97M(2) and 0.32 (9.4%) in CCSD(T). On the 3 that burn ligands, the mean absolute error was 1.68 eV (2.7% of the mean size) in ωB97M-V, 1.68 (2.7%) in ωB97M(2) and 0.32 (2.1%) in CCSD(T) (on the 1 that gave a value). No scored case had Rh or Ir.", "enthalpy_at_25_°C_eV": {"CCSD(T)": 4.89, "ωB97M-V": 4.65, "ωB97M(2)": 4.94}}}, "doses": [{"dose": "Ti(CH3)2Cp2", "sum": "Ti(CH3)2Cp2(g) + 8 C* → Ti(Cp)* + 5 CHCC* + 3 H2(g)", "steps": [{"step": "Ti(CH3)2Cp2(g) → Ti(CH3)2Cp2*", "rev-vdW-DF2": [-1.26, 0.0, 3.7, 3.7, 3.7], "r²SCAN+rVV10": [-1.41, 0.0, 3.7, 3.7, 3.7], "optB88-vdW": [-1.31, 0.0, 3.7, 3.7, 3.7], "RPBE": [0.0, 0.0, -2.2, -2.0, -1.8]}, {"step": "Ti(CH3)2Cp2* → Ti(CH3)Cp2* + CH3*", "note": "Its top isn't a converged saddle, but is held where a learned potential's was.", "rev-vdW-DF2": [-0.61, 0.3, 8.4, 9.0, 9.4], "r²SCAN+rVV10": [-0.84, 0.33, 8.1, 8.7, 9.2], "optB88-vdW": [-0.54, 0.3, 8.4, 9.0, 9.4], "RPBE": [-0.62, 0.7, 4.2, 5.5, 6.5], "log10_prefactor": 11.7}, {"step": "Ti(CH3)Cp2* → TiCp2* + CH3*", "note": "Its lowest proposed path had no saddle. Any further barrier is the height of a pose on that path over the lowest one.", "rev-vdW-DF2": [-1.31, 0.0, 13.0, 13.1, 13.1], "r²SCAN+rVV10": [-1.25, 0.0, 13.0, 13.1, 13.1], "optB88-vdW": [-1.26, 0.0, 13.0, 13.1, 13.1], "RPBE": [-0.68, 0.04, 11.6, 11.7, 11.8], "log10_prefactor": 13.1}, {"step": "TiCp2* → Ti(cyclo[CCHCHCHCH])(Cp)* + H*", "rev-vdW-DF2": [-1.11, 0.25, 11.6, 11.9, 12.0], "r²SCAN+rVV10": [-1.15, 0.25, 11.6, 11.8, 12.0], "optB88-vdW": [-1.01, 0.3, 11.1, 11.4, 11.7], "RPBE": [-0.92, 0.35, 10.6, 11.0, 11.3], "bonds_at_the_saddle": "C–H 1.48 Å", "log10_prefactor": 14.1}, {"step": "Ti(cyclo[CCHCHCHCH])(Cp)* → Ti(Cp)* + cyclo[CCHCHCHCH]*", "rev-vdW-DF2": [0.23, 1.17, 1.3, 3.3, 4.8], "r²SCAN+rVV10": [0.23, 1.14, 1.6, 3.6, 5.0], "optB88-vdW": [0.37, 1.07, 2.2, 4.2, 5.5], "RPBE": [0.43, 1.12, 1.7, 3.7, 5.2], "bonds_at_the_saddle": "Ti–C 2.66 Å", "log10_prefactor": 13.6}, {"step": "cyclo[CCHCHCHCH]* → cyclo[CCCHCHCH]* + H*", "rev-vdW-DF2": [-0.4, 0.26, 11.3, 11.6, 11.8], "r²SCAN+rVV10": [-0.45, 0.28, 11.0, 11.4, 11.7], "optB88-vdW": [-0.4, 0.26, 11.3, 11.6, 11.9], "RPBE": [-0.39, 0.07, 13.0, 13.1, 13.1], "bonds_at_the_saddle": "C–H 1.54 Å", "log10_prefactor": 13.9}, {"step": "cyclo[CCCHCHCH]* → CCHCHCHC*", "rev-vdW-DF2": [0.38, 1.5, -1.7, 1.1, 3.0], "r²SCAN+rVV10": [0.32, 1.6, -2.7, 0.2, 2.3], "optB88-vdW": [0.31, 1.4, -0.6, 2.0, 3.8], "RPBE": [0.23, 1.25, 1.0, 3.3, 4.9], "bonds_at_the_saddle": "C–C 1.97 Å", "log10_prefactor": 14.3}, {"step": "CCHCHCHC* → CHCHCHC* + C*", "rev-vdW-DF2": [-0.29, 1.02, 2.1, 4.0, 5.4], "r²SCAN+rVV10": [-0.24, 1.11, 1.2, 3.2, 4.7], "optB88-vdW": [-0.28, 0.94, 3.0, 4.7, 6.0], "RPBE": [0.06, 1.01, 2.2, 4.1, 5.4], "bonds_at_the_saddle": "C–C 2.16 Å", "log10_prefactor": 13.0}, {"step": "CHCHCHC* → CCHCHC* + H*", "rev-vdW-DF2": [0.05, 0.71, 7.0, 8.0, 8.8], "r²SCAN+rVV10": [-0.16, 0.75, 6.5, 7.7, 8.5], "optB88-vdW": [0.01, 0.76, 6.4, 7.5, 8.4], "RPBE": [-0.06, 0.76, 6.4, 7.6, 8.4], "bonds_at_the_saddle": "C–H 1.63 Å", "log10_prefactor": 14.3}, {"step": "CCHCHC* → CHCHC* + C*", "rev-vdW-DF2": [-0.46, 1.37, -1.1, 1.4, 3.2], "r²SCAN+rVV10": [-0.46, 1.48, -2.2, 0.5, 2.4], "optB88-vdW": [-0.51, 1.33, -0.6, 1.8, 3.5], "RPBE": [-0.29, 1.39, -1.3, 1.2, 3.0], "bonds_at_the_saddle": "C–C 2.14 Å", "log10_prefactor": 13.5}, {"step": "CHCHC* → CHCC* + H*", "rev-vdW-DF2": [0.44, 1.53, -1.4, 1.2, 3.0], "r²SCAN+rVV10": [0.39, 1.6, -2.2, 0.5, 2.4], "optB88-vdW": [0.44, 1.59, -2.0, 0.7, 2.6], "RPBE": [0.52, 1.63, -2.5, 0.3, 2.2], "bonds_at_the_saddle": "C–H 1.34 Å", "log10_prefactor": 14.6}, {"step": "CH3* → CH2* + H*", "times": "2", "rev-vdW-DF2": [0.42, 0.92, 4.4, 5.9, 6.9], "r²SCAN+rVV10": [0.42, 1.0, 3.5, 5.1, 6.3], "optB88-vdW": [0.41, 0.94, 4.1, 5.7, 6.7], "RPBE": [0.51, 1.01, 3.4, 5.1, 6.2], "bonds_at_the_saddle": "C–H 1.79 Å", "log10_prefactor": 13.9}, {"step": "CH2* → CH* + H*", "times": "2", "rev-vdW-DF2": [-0.33, 0.75, 6.2, 7.3, 8.2], "r²SCAN+rVV10": [-0.45, 0.84, 5.2, 6.6, 7.5], "optB88-vdW": [-0.29, 0.82, 5.4, 6.8, 7.7], "RPBE": [-0.23, 0.87, 4.9, 6.3, 7.3], "bonds_at_the_saddle": "C–H 1.64 Å", "log10_prefactor": 14.0}, {"step": "2 H* → H2*", "times": "3", "note": "Its top is the highest of several saddles.", "rev-vdW-DF2": [0.77, 0.95, 3.6, 5.5, 6.8], "r²SCAN+rVV10": [0.99, 1.16, 1.5, 3.7, 5.3], "optB88-vdW": [0.72, 0.92, 4.0, 5.9, 7.1], "RPBE": [0.57, 0.84, 4.9, 6.5, 7.7], "bonds_at_the_saddle": "H–H 0.77 Å", "log10_prefactor": 13.9}, {"step": "H2* → H2(g)", "times": "3", "rev-vdW-DF2": [0.05, 0.05, 11.1, 11.0, 11.0], "r²SCAN+rVV10": [0.04, 0.04, 11.2, 11.1, 11.0], "optB88-vdW": [0.06, 0.06, 11.0, 10.9, 10.9], "RPBE": [-0.01, 0.0, 11.7, 11.5, 11.4], "log10_prefactor": 11.5}, {"step": "2 C* → C2*", "times": "6", "rev-vdW-DF2": [0.84, 1.72, -5.1, -1.9, 0.3], "r²SCAN+rVV10": [0.97, 1.95, -7.5, -3.9, -1.4], "optB88-vdW": [0.97, 1.79, -5.8, -2.5, -0.2], "RPBE": [0.67, 1.69, -4.8, -1.6, 0.5], "bonds_at_the_saddle": "C–C 1.94 Å", "log10_prefactor": 13.2}, {"step": "C2* + H* → CHC*", "times": "2", "rev-vdW-DF2": [-0.37, 0.89, 4.1, 5.8, 6.9], "r²SCAN+rVV10": [-0.26, 1.03, 2.7, 4.5, 5.9], "optB88-vdW": [-0.4, 0.88, 4.2, 5.8, 6.9], "RPBE": [-0.35, 0.99, 3.0, 4.9, 6.1], "bonds_at_the_saddle": "C–H 1.50 Å", "log10_prefactor": 13.6}, {"step": "CHC* → CH* + C*", "times": "2", "rev-vdW-DF2": [-0.67, 0.79, 4.9, 6.3, 7.3], "r²SCAN+rVV10": [-0.9, 0.72, 5.7, 7.0, 7.9], "optB88-vdW": [-0.71, 0.8, 4.8, 6.2, 7.2], "RPBE": [-0.62, 0.78, 5.0, 6.4, 7.4], "bonds_at_the_saddle": "C–C 1.98 Å", "log10_prefactor": 13.3}, {"step": "C2* + CH* → CHCC*", "times": "4", "rev-vdW-DF2": [-0.15, 1.34, -1.1, 1.4, 3.2], "r²SCAN+rVV10": [-0.05, 1.63, -4.2, -1.2, 1.0], "optB88-vdW": [-0.21, 1.31, -0.7, 1.7, 3.4], "RPBE": [-0.09, 1.5, -2.8, 0.0, 1.9], "bonds_at_the_saddle": "C–C 2.12 Å", "log10_prefactor": 13.2}]}, {"dose": "Si2H6", "sum": "Ti(Cp)* + Si2H6(g) + 5 CHCC* → TiSi2(s) + 4 CH3CCH(g) + 8 C*", "steps": [{"step": "Ti(Cp)* → Ti(cyclo[CCHCHCHCH])* + H*", "rev-vdW-DF2": [0.31, 2.03, -7.3, -3.8, -1.4], "r²SCAN+rVV10": [0.26, 2.1, -8.0, -4.4, -1.9], "optB88-vdW": [0.38, 2.15, -8.5, -4.8, -2.2], "RPBE": [0.7, 2.28, -10.0, -6.1, -3.3], "bonds_at_the_saddle": "C–H 1.65 Å", "log10_prefactor": 14.0}, {"step": "Ti(cyclo[CCHCHCHCH])* → Ti* + cyclo[CCHCHCHCH]*", "rev-vdW-DF2": [1.42, 2.31, -10.9, -6.7, -3.7], "r²SCAN+rVV10": [1.44, 2.4, -11.9, -7.4, -4.3], "optB88-vdW": [1.49, 2.24, -10.2, -6.1, -3.2], "RPBE": [1.65, 2.0, -7.6, -4.0, -1.4], "bonds_at_the_saddle": "Ti–C 3.13 Å", "log10_prefactor": 13.6}, {"step": "cyclo[CCHCHCHCH]* → cyclo[CCCHCHCH]* + H*", "values": "as above"}, {"step": "cyclo[CCCHCHCH]* → CCHCHCHC*", "values": "as above"}, {"step": "CCHCHCHC* → CHCHCHC* + C*", "values": "as above"}, {"step": "CHCHCHC* → CCHCHC* + H*", "values": "as above"}, {"step": "Si2H6(g) → Si2H6*", "rev-vdW-DF2": [-0.37, 0.0, 5.0, 5.0, 4.8], "r²SCAN+rVV10": [-0.34, 0.0, 5.0, 4.9, 4.6], "optB88-vdW": [-0.39, 0.0, 5.0, 5.0, 4.9], "RPBE": [0.39, 0.39, -2.4, -1.5, -0.8]}, {"step": "CCHCHC* → CHCHC* + C*", "values": "as above"}, {"step": "Si2H6* → SiH3SiH2* + H*", "rev-vdW-DF2": [-1.21, 0.08, 12.4, 12.4, 12.5], "r²SCAN+rVV10": [-1.38, 0.04, 12.8, 12.7, 12.7], "optB88-vdW": [-1.03, 0.14, 11.7, 11.9, 12.0], "RPBE": [-0.91, 0.13, 11.9, 12.0, 12.1], "bonds_at_the_saddle": "Si–H 1.81 Å", "log10_prefactor": 13.1}, {"step": "SiH3SiH2* → SiH2* + SiH3*", "rev-vdW-DF2": [-0.47, 0.45, 8.5, 9.3, 9.8], "r²SCAN+rVV10": [-0.65, 0.5, 7.9, 8.8, 9.4], "optB88-vdW": [-0.47, 0.59, 7.0, 8.1, 8.8], "RPBE": [-0.43, 0.47, 8.3, 9.1, 9.7], "bonds_at_the_saddle": "Si–Si 2.65 Å", "log10_prefactor": 13.2}, {"step": "CHCHC* → CHCC* + H*", "values": "as above"}, {"step": "CHCC* → C2* + CH*", "times": "2", "rev-vdW-DF2": [0.15, 1.49, -2.3, 0.4, 2.2], "r²SCAN+rVV10": [0.05, 1.68, -4.3, -1.3, 0.8], "optB88-vdW": [0.21, 1.51, -2.5, 0.2, 2.1], "RPBE": [0.09, 1.6, -3.4, -0.6, 1.4], "bonds_at_the_saddle": "C–C 2.12 Å", "log10_prefactor": 13.5}, {"step": "SiH3* → SiH2* + H*", "rev-vdW-DF2": [-0.03, 0.55, 7.9, 8.8, 9.4], "r²SCAN+rVV10": [-0.17, 0.63, 7.0, 8.1, 8.9], "optB88-vdW": [0.05, 0.58, 7.6, 8.6, 9.2], "RPBE": [0.04, 0.59, 7.4, 8.4, 9.1], "bonds_at_the_saddle": "Si–H 2.31 Å", "log10_prefactor": 13.6}, {"step": "SiH2* → SiH* + H*", "times": "2", "rev-vdW-DF2": [-0.49, 0.2, 11.7, 12.0, 12.3], "r²SCAN+rVV10": [-0.51, 0.33, 10.4, 10.9, 11.3], "optB88-vdW": [-0.42, 0.29, 10.8, 11.3, 11.6], "RPBE": [-0.53, 0.17, 12.0, 12.3, 12.5], "bonds_at_the_saddle": "Si–H 2.15 Å", "log10_prefactor": 13.8}, {"step": "SiH* → Si* + H*", "times": "2", "rev-vdW-DF2": [0.02, 0.42, 8.8, 9.5, 10.0], "r²SCAN+rVV10": [-0.03, 0.46, 8.4, 9.2, 9.7], "optB88-vdW": [-0.03, 0.39, 9.2, 9.8, 10.2], "RPBE": [0.08, 0.49, 8.1, 8.9, 9.5], "bonds_at_the_saddle": "Si–H 2.14 Å", "log10_prefactor": 13.2}, {"step": "Ti* → Ti(s)", "reaction_energy_eV": {"rev-vdW-DF2": 0.47, "r²SCAN+rVV10": 0.6, "optB88-vdW": 0.43, "RPBE": 0.49}}, {"step": "1/2 Ti(s) + Si* → 1/2 TiSi2(s)", "times": "2", "reaction_energy_eV": {"rev-vdW-DF2": -0.81, "r²SCAN+rVV10": -0.82, "optB88-vdW": -0.71, "RPBE": -0.78}}, {"step": "CHCC* + H* → CH2CC*", "times": "4", "rev-vdW-DF2": [0.19, 1.11, 1.7, 3.7, 5.1], "r²SCAN+rVV10": [0.24, 1.19, 0.9, 3.0, 4.5], "optB88-vdW": [0.18, 1.13, 1.5, 3.5, 4.9], "RPBE": [0.06, 1.05, 2.3, 4.2, 5.5], "bonds_at_the_saddle": "C–H 1.59 Å", "log10_prefactor": 13.5}, {"step": "CH2CC* + H* → CH3CC*", "times": "4", "rev-vdW-DF2": [-0.23, 0.86, 3.5, 5.1, 6.1], "r²SCAN+rVV10": [-0.08, 1.06, 1.4, 3.3, 4.6], "optB88-vdW": [-0.23, 0.93, 2.8, 4.5, 5.7], "RPBE": [-0.37, 0.95, 2.6, 4.3, 5.5], "bonds_at_the_saddle": "C–H 1.61 Å", "log10_prefactor": 12.6}, {"step": "CH3CC* + H* → CH3CCH*", "times": "4", "rev-vdW-DF2": [-0.02, 0.44, 8.3, 9.1, 9.7], "r²SCAN+rVV10": [-0.08, 0.49, 7.8, 8.7, 9.3], "optB88-vdW": [-0.04, 0.48, 7.9, 8.8, 9.4], "RPBE": [-0.19, 0.45, 8.2, 9.0, 9.6], "bonds_at_the_saddle": "C–H 1.54 Å", "log10_prefactor": 13.0}, {"step": "CH3CCH* → CH3CCH(g)", "times": "4", "rev-vdW-DF2": [2.24, 2.24, -5.2, -1.2, 1.6], "r²SCAN+rVV10": [2.43, 2.43, -7.2, -2.9, 0.2], "optB88-vdW": [2.18, 2.18, -4.5, -0.6, 2.1], "RPBE": [1.4, 1.4, 3.7, 6.1, 7.8], "log10_prefactor": 18.5}, {"step": "C2* → 2 C*", "times": "4", "rev-vdW-DF2": [-0.84, 0.88, 4.4, 6.0, 7.1], "r²SCAN+rVV10": [-0.97, 0.98, 3.3, 5.1, 6.4], "optB88-vdW": [-0.97, 0.83, 4.9, 6.4, 7.5], "RPBE": [-0.67, 1.02, 2.9, 4.7, 6.0], "bonds_at_the_saddle": "C–C 1.94 Å", "log10_prefactor": 13.7}, {"step": "CH* + C* → CHC*", "times": "2", "rev-vdW-DF2": [0.67, 1.46, -2.6, 0.1, 2.0], "r²SCAN+rVV10": [0.9, 1.62, -4.4, -1.4, 0.7], "optB88-vdW": [0.71, 1.52, -3.3, -0.5, 1.5], "RPBE": [0.62, 1.4, -2.0, 0.6, 2.4], "bonds_at_the_saddle": "C–C 1.98 Å", "log10_prefactor": 12.9}, {"step": "CHC* → C2* + H*", "times": "2", "rev-vdW-DF2": [0.37, 1.25, 1.1, 3.2, 4.7], "r²SCAN+rVV10": [0.26, 1.29, 0.8, 2.9, 4.5], "optB88-vdW": [0.4, 1.29, 0.8, 2.9, 4.5], "RPBE": [0.35, 1.34, 0.1, 2.4, 4.0], "bonds_at_the_saddle": "C–H 1.50 Å", "log10_prefactor": 14.2}]}]}, "competing_reactions": {"fastest_steps_of_each_reactant_and_ligand": {"Ti(CH3)2Cp2*": [{"step": "Ti(CH3)2Cp2* → Ti(CH3)Cp2* + CH3*", "values": "as above"}, {"step": "Ti(CH3)2Cp2* → Ti(CH3)2Cp2(g)", "rev-vdW-DF2": [1.26, 1.26, 5.5, 7.7, 9.2], "r²SCAN+rVV10": [1.41, 1.41, 3.9, 6.3, 8.0], "optB88-vdW": [1.31, 1.31, 5.0, 7.3, 8.8], "RPBE": [0.0, 0.0, 13.0, 13.1, 13.1], "log10_prefactor": 18.8}, {"step": "Ti(CH3)2Cp2* → Ti(CH2)(CH3)Cp2* + H*", "rev-vdW-DF2": [-0.45, 1.24, 1.4, 3.4, 4.8], "r²SCAN+rVV10": [-0.49, 1.32, 0.5, 2.6, 4.2], "optB88-vdW": [-0.46, 1.29, 0.8, 2.9, 4.4], "RPBE": [-0.16, 1.49, -1.3, 1.1, 2.9], "bonds_at_the_saddle": "C–H 1.62 Å", "log10_prefactor": 14.3}], "Si2H6*": [{"step": "Si2H6* → Si2H6(g)", "rev-vdW-DF2": [0.37, 0.37, 12.3, 12.9, 13.1], "r²SCAN+rVV10": [0.34, 0.34, 12.7, 13.1, 13.1], "optB88-vdW": [0.39, 0.39, 12.2, 12.8, 13.1], "RPBE": [-0.39, 0.0, 13.0, 13.1, 13.1], "log10_prefactor": 16.2}, {"step": "Si2H6* → SiH3SiH2* + H*", "values": "as above"}, {"step": "Si2H6* → 2 SiH3*", "note": "Its top isn't a converged saddle, but is held where a learned potential's was. In DFT further bonds parted beyond its top.", "rev-vdW-DF2": [-1.65, 0.16, 10.6, 10.8, 11.1], "r²SCAN+rVV10": [-1.87, 0.18, 10.4, 10.7, 10.9], "optB88-vdW": [-1.55, 0.17, 10.5, 10.8, 11.0], "RPBE": [-1.39, 0.16, 10.6, 10.9, 11.1], "log10_prefactor": 12.3}], "CH3*": [{"step": "CH3* → CH2* + H*", "values": "as above"}, {"step": "CH3* → CH3(g)", "rev-vdW-DF2": [2.7, 2.7, -11.0, -6.2, -2.9], "r²SCAN+rVV10": [2.68, 2.68, -10.7, -6.0, -2.7], "optB88-vdW": [2.64, 2.64, -10.3, -5.7, -2.4], "RPBE": [2.16, 2.16, -5.2, -1.4, 1.2], "log10_prefactor": 17.6}], "(Cp)*": [{"step": "(Cp)* → cyclo[CCHCHCHCH]* + H*", "rev-vdW-DF2": [-0.24, 0.86, 5.6, 7.0, 7.9], "r²SCAN+rVV10": [-0.32, 0.94, 4.7, 6.2, 7.3], "optB88-vdW": [-0.09, 0.89, 5.3, 6.7, 7.7], "RPBE": [0.19, 0.8, 6.3, 7.5, 8.4], "bonds_at_the_saddle": "C–H 1.65 Å", "log10_prefactor": 14.5}, {"step": "(Cp)* → CHCHCHCHCH*", "rev-vdW-DF2": [-0.21, 0.87, 4.2, 5.6, 6.6], "r²SCAN+rVV10": [-0.2, 0.88, 4.1, 5.5, 6.5], "optB88-vdW": [-0.12, 0.97, 3.1, 4.7, 5.9], "RPBE": [0.16, 1.16, 1.1, 3.1, 4.4], "bonds_at_the_saddle": "C–C 2.21 Å", "log10_prefactor": 13.3}]}, "the_precursor_alone": {"about": "One dose and purge of the precursor on the clean face at 400 °C, in rev-vdW-DF2's simulation.", "gases_given_off_less_taken_up_per_nm2": {"H2(g)": 3.4, "Ti(CH3)2Cp2(g)": -0.66}, "left_on_each_nm2": {"Si*": 3.8, "C*": 2.3, "CHCC*": 0.72, "Ti(Cp)*": 0.49, "Ti(cyclo[CCHCHCHCH])*": 0.18, "C2*": 0.088}, "one_of_its_routes": "Ti(CH3)2Cp2(g) → Ti(Cp)* + CHCC* + 5 H2(g) + 4 C*", "steps": [{"step": "Ti(CH3)2Cp2(g) → Ti(CH3)2Cp2*", "values": "as above"}, {"step": "Ti(CH3)2Cp2* → Ti(CH3)Cp2* + CH3*", "values": "as above"}, {"step": "Ti(CH3)Cp2* → TiCp2* + CH3*", "values": "as above"}, {"step": "TiCp2* → Ti(cyclo[CCHCHCHCH])(Cp)* + H*", "values": "as above"}, {"step": "Ti(cyclo[CCHCHCHCH])(Cp)* → Ti(Cp)* + cyclo[CCHCHCHCH]*", "values": "as above"}, {"step": "cyclo[CCHCHCHCH]* → cyclo[CCCHCHCH]* + H*", "values": "as above"}, {"step": "cyclo[CCCHCHCH]* → CCHCHCHC*", "values": "as above"}, {"step": "CCHCHCHC* → CHCHCHC* + C*", "values": "as above"}, {"step": "CHCHCHC* → CCHCHC* + H*", "values": "as above"}, {"step": "CCHCHC* → CHCHC* + C*", "values": "as above"}, {"step": "CHCHC* → CHCC* + H*", "values": "as above"}, {"step": "CH3* → CH2* + H*", "times": "2", "values": "as above"}, {"step": "CH2* → CH* + H*", "times": "2", "values": "as above"}, {"step": "CH* → C* + H*", "times": "2", "rev-vdW-DF2": [0.19, 1.5, -1.5, 1.1, 2.9], "r²SCAN+rVV10": [0.19, 1.67, -3.3, -0.5, 1.6], "optB88-vdW": [0.15, 1.51, -1.6, 1.0, 2.8], "RPBE": [0.3, 1.57, -2.3, 0.4, 2.3], "bonds_at_the_saddle": "C–H 1.61 Å", "log10_prefactor": 14.2}, {"step": "2 H* → H2*", "times": "5", "values": "as above"}, {"step": "H2* → H2(g)", "times": "5", "values": "as above"}]}, "by_thermodynamics": {"about": "Each reactant's most favourable overall reaction by itself or with the film, whatever its rate, among the calculated solids and this network's gases, by rev-vdW-DF2's free energy at 300 °C.", "Ti(CH3)2Cp2": {"reaction": "11/3 TiSi2(s) + Ti(CH3)2Cp2(g) → 22/3 SiC(s) + 14/3 TiC(s) + 8 H2(g)", "electronic energy, and free energy at 200, 300 and 400 °C with each gas at 1 bar, in eV": {"rev-vdW-DF2": [-6.19, -11.1, -11.76, -12.43], "r²SCAN+rVV10": [-6.89, -11.8, -12.46, -13.13], "optB88-vdW": [-7.34, -12.25, -12.91, -13.58], "RPBE": [-2.27, -7.18, -7.84, -8.51]}, "agreement": "The functionals agree on the sign at 300 °C, where they differ by up to 5.07 eV, or 45% of its mean size."}, "Si2H6": {"reaction": "Si2H6(g) → 2 Si(s) + 3 H2(g)", "electronic energy, and free energy at 200, 300 and 400 °C with each gas at 1 bar, in eV": {"rev-vdW-DF2": [-0.58, -1.56, -1.74, -1.92], "r²SCAN+rVV10": [-0.48, -1.46, -1.64, -1.82], "optB88-vdW": [-0.52, -1.49, -1.67, -1.86], "RPBE": [-0.12, -1.1, -1.28, -1.46]}, "agreement": "The functionals agree on the sign at 300 °C, where they differ by up to 0.46 eV, or 29% of its mean size."}}, "decomposition_in_the_gas": {"method": "Single points in Gaussian bases in our DFT code, on PBE0-D3(BJ) structures, for the single steps that a search with the learned potential OrbMol-v2 found likeliest. Saddles have transition-state theory's rates, and bonds that break without one a ceiling, from rejoining at every collision. The rates are for 10 Pa of the vapour in 100 Pa of N2, and are forward ones alone, so less is lost where the products rejoin. Surfaces, chains and routes of several steps aren't counted, and can be far faster. Against 5 measured rates of silanes' and aluminium alkyls' eliminations at high pressure, the rates were off by a mean factor of 18.1 in ωB97M-V, 19.8 in PBE0-D3(BJ) and 86.0 in r²SCAN-D4. As free-energy barriers, in ωB97M-V, 8 differences between them of over 0.2 eV (0.68 on average) were 29% off, and 100% had the right sign. So ωB97M-V missed our pass mark (tenfold, with differences under 50% off and 85% right in sign). No transition metal's rate was checked, nor the slowing at low pressure. These rates aren't in the simulation.", "Ti(CH3)2Cp2": {"fastest_at_400_°C": "Ti(CH3)2Cp2 → Ti(CH3)Cp2 + CH3", "log10 of a ceiling on the calculated channels' forward rate per second at 200, 300 and 400 °C": {"ωB97M-V": [1.0, 4.1, 6.0], "PBE0-D3(BJ)": [1.0, 4.1, 6.0], "r²SCAN-D4": [0.5, 3.6, 5.8], "ωB97M(2)": [-0.6, 2.1, 4.5], "CCSD(T)": [-0.4, 2.2, 4.4]}}, "Si2H6": {"fastest_at_400_°C": "Si2H6 → SiH4 + SiH2", "doubts": ["Some of these results are doubtful; see the notes after them."], "log10 of the calculated channels' forward rate per second at 200, 300 and 400 °C": {"ωB97M-V": [-7.6, -3.8, -1.2], "PBE0-D3(BJ)": [-9.8, -5.4, -2.5], "r²SCAN-D4": [-9.9, -5.5, -2.6], "ωB97M(2)": [-8.0, -4.1, -1.5], "CCSD(T)": [-8.0, -4.1, -1.5]}, "notes_on_the_results": {"doubts": ["This molecule is one of the check's. At 327 °C and high pressure, ωB97M-V's rate for single molecules is 25 times too fast."]}}}}, "simulated_growth": {"about": "Simulated every 25 °C. Growth is the metal's atoms a nm² in the last cycle, and counts from 0.15. It's unlimited, as in chemical vapour deposition, if it's over 30 or if a dose of the precursor by itself still deposits over a quarter as much after 200 to 1,900 s of it, on the shared steps, which lack any traps or routes that this cycle's add. That deposit may then still be changing, by tenfold or more. What one reactant deposits otherwise is named at about that share, and etching is a net loss of the metal. Such rates assume an endless supply of gas. Self-limited growth needn't be saturated, since the cycle may clear the residues that stop a reactant by itself. A window is where growth is self-limited, the metal's share of the deposit is within 9 at.% of the film's, the precursor doesn't go on depositing with its residues, and no foreign solid is named. One is named only if it's favoured at the end of every dose (in unlimited growth, of the precursor's), among the elements and the incomplete set of compounds, nearly all binary, that were calculated. The face also has to hold over one atom a nm² of each of its foreign elements, even if only in whole ligands, so a solid may be favoured within a window too. Of several, the one that gains most for each of its atoms is named, though another may be more stable. All four functionals put every checked deposition from a halide, a carbonyl or RuO4 too far uphill, by about half of its enthalpy's mean size, so a lack of growth, or etching, may be false even where they agree.", "doubt": "The precursor's carbon has no sink in the model's main runs, so any that stays shuts the face, and limits the growth by assumption. A lack of deposition by the precursor alone, or a window's upper end, is therefore no sign that it's stable. In the other limit, if its carbon can also become graphite with no barrier, which may be too easy, the precursor alone first goes on depositing at 500 °C in rev-vdW-DF2. Only bare C atoms and chains become graphite, so any other fragments can jam the face, and delay that by over 100 K.", "rev-vdW-DF2": {"outcomes": {"50 to 650 °C": "no growth of TiSi2, with solid SiC favoured"}, "°C": [100, 150, 200, 250, 300, 350, 400], "Ti in a cycle": [0, 0, 0, 0, 0, 0, 0], "Si in a cycle": [0, 0, 0, 0, 0, 0, 0], "Ti from the precursor alone, with no sink for its carbon": [0, 0, 0, 0, 0, 0, 0], "Ti from the precursor alone, if its residues can form solids, and its carbon graphite, with no barrier": [0, 0, 0, 0, 0, 0, 0], "C left in broken ligands by its first dose": [8.0, 7.7, 7.4, 7.1, 6.7, 5.4, 5.5], "at_400_°C_where_the_cycles_give_no_growth": {"left_on_each_nm2": {"Si*": 15, "C*": 2.0, "CHCC*": 1.3, "Ti(cyclo[CCHCHCHCH])*": 0.48}, "most_limiting_step": "None was confirmed. Making Ti(cyclo[CCHCHCHCH])* → Ti* + cyclo[CCHCHCHCH]* ten times faster both ways raises the growth a few cycles later from 0.0021 to 0.016, the most of 1 tried that pile up no residue, but that gain fades. Over the last 20 of 200 more cycles the mean growth is 0.0005 with that haste, and 0.0013 without. No other step was followed so long."}}, "r²SCAN+rVV10": {"outcomes": {"50 to 650 °C": "no growth of TiSi2, with solid SiC favoured"}, "°C": [100, 150, 200, 250, 300, 350, 400], "Ti in a cycle": [0, 0, 0, 0, 0, 0, 0], "Si in a cycle": [0, 0, 0, 0, 0, 0, 0], "Ti from the precursor alone, with no sink for its carbon": [0, 0, 0, 0, 0, 0, 0], "Ti from the precursor alone, if its residues can form solids, and its carbon graphite, with no barrier": [0, 0, 0, 0, 0, 0, 0], "C left in broken ligands by its first dose": [8.5, 8.1, 7.7, 7.4, 6.9, 5.8, 5.3], "at_400_°C_where_the_cycles_give_no_growth": {"left_on_each_nm2": {"Si*": 15, "C*": 1.9, "CHCC*": 1.1, "Ti(cyclo[CCHCHCHCH])*": 0.71}, "most_limiting_step": "The face is still slowly filling with C, of which the doses remove less than they bring."}}, "optB88-vdW": {"outcomes": {"50 to 650 °C": "no growth of TiSi2, with solid SiC favoured"}, "°C": [100, 150, 200, 250, 300, 350, 400], "Ti in a cycle": [0, 0, 0, 0, 0, 0, 0], "Si in a cycle": [0, 0, 0, 0, 0, 0, 0.0059], "Ti from the precursor alone, with no sink for its carbon": [0, 0, 0, 0, 0, 0, 0], "Ti from the precursor alone, if its residues can form solids, and its carbon graphite, with no barrier": [0, 0, 0, 0, 0, 0, 0.0095], "C left in broken ligands by its first dose": [8.3, 8.1, 7.8, 7.2, 6.2, 4.9, 4.7], "at_400_°C_where_the_cycles_give_no_growth": {"left_on_each_nm2": {"Si*": 15, "C*": 2.2, "CHCC*": 1.6, "C2*": 0.24}, "most_limiting_step": "None was confirmed. Making Ti(cyclo[CCHCHCHCH])* → Ti* + cyclo[CCHCHCHCH]* ten times faster both ways raises the growth a few cycles later from 0.0027 to 0.01, the most of 1 tried that pile up no residue, but that gain fades. Over the last 20 of 200 more cycles the mean growth is 0.00046 with that haste, and 0.00065 without. No other step was followed so long."}}, "RPBE": {"outcomes": {"50 to 650 °C": "no growth of TiSi2"}, "°C": [100, 150, 200, 250, 300, 350, 400], "Ti in a cycle": [0, 0, 0, 0, 0, 0, 0], "Si in a cycle": [0, 0, 0, 0, 0.0071, 0.02, 0], "Ti from the precursor alone, with no sink for its carbon": [0, 0, 0, 0, 0, 0, 0], "Ti from the precursor alone, if its residues can form solids, and its carbon graphite, with no barrier": [0, 0, 0, 0, 0, 0, 0], "still_changing_in_the_last_cycle": "375 to 400 and 525 °C", "C left in broken ligands by its first dose": [0, 0, 0, 0, 0, 0, 0], "at_400_°C_where_the_cycles_give_no_growth": {"left_on_each_nm2": {"Si*": 4.4}, "most_limiting_step": "Ti(CH3)2Cp2* → Ti(CH3)Cp2* + CH3*, in the dose and purge of Ti(CH3)2Cp2. Its barrier on the bare face is 0.70 eV. Made ten times faster both ways, it raises the growth a few cycles later from 9.5e-08 to 2.7e-07, the most of 26 tried that pile up no residue. Over the last 20 of 200 more cycles the mean growth is 9.7e-07 with that haste, and 9.8e-08 without."}}, "rev-vdW-DF2, if every adsorbate crowds every other": {"50 to 100 °C": "no growth of TiSi2, with solid SiC favoured", "125 to 200 °C": "no growth of TiSi2, with solid C favoured", "225 to 300 °C": "no growth of TiSi2, with solid SiC favoured", "325 °C": "no growth of TiSi2, with solid C favoured", "350 to 375 °C": "no growth of TiSi2, with solid SiC favoured", "400 to 650 °C": "no growth of TiSi2"}}, "one_simulated_cycle": {"about": "Cycle 100 of rev-vdW-DF2's simulation at 400 °C, on each nm². Only the largest amounts are given.", "doses": [{"dose": "Ti(CH3)2Cp2", "gases_given_off_less_taken_up": {}, "left_after_its_purge": {"Si*": 15, "C*": 2.0, "CHCC*": 1.3, "Ti(cyclo[CCHCHCHCH])*": 0.48, "C2*": 0.29}, "change_in_solids": {}}, {"dose": "Si2H6", "gases_given_off_less_taken_up": {"H2(g)": 0.0083}, "left_after_its_purge": {"Si*": 15, "C*": 2.0, "CHCC*": 1.3, "Ti(cyclo[CCHCHCHCH])*": 0.48, "C2*": 0.29}, "change_in_solids": {}}], "atoms_still_piling_up_in_each_cycle": {"C": 0.0079}}, "simulated_window_up_to_400_°C": {"rev-vdW-DF2": "none", "r²SCAN+rVV10": "none", "optB88-vdW": "none", "RPBE": "none", "agreement": "No functional has one.", "rev-vdW-DF2, if every adsorbate crowds every other": "none"}}